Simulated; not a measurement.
{"formula": "CdH3SI3", "space_group": "Pm", "property": "refractive index and optical absorption", "method": {"name": "r²SCAN with spin–orbit coupling, by independent particles, with the shift that would give HSE06's gap without the coupling, and without excitons, local fields or phonons", "program": "dft", "known_error": "In our tests it missed 15 measured gaps of compounds of Tl, Pb or Bi by 0.4 eV on average, mostly too low, and eight refractive indices were 4% too high."}, "notes": ["Each transition is smeared by 0.1 eV, which limits how well an onset is placed.", "Local fields would lower the index and the absorption most for light polarised perpendicular to its chains.", "The onsets share the error of HSE06's gap. In our tests on 150 semiconductors to which it gave 1 to 4 eV, HSE06 missed the measured gap by 0.3 eV on average, and was up to about 1 eV too narrow in ionic ones.", "The remaining notes are on the crystal's structure and ground state.", "The gap in r²SCAN+rVV10 is typically 20 to 30% too narrow, by our tests.", "With spin–orbit coupling a gap in r²SCAN+rVV10 is usually too narrow, so it needn't be nearer the real one than the gap without."], "values": {"refractive_index_at_long_wavelengths": 2.01, "electronic_permittivity": 4.02, "refractive_index_at_589_nm": 2.1, "refractive_index_at_589_nm_by_polarisation": {"at 6° from a": 2.02, "along b": 2.11, "nearly perpendicular to the ab plane": 2.17}, "birefringence_at_long_wavelengths": 0.129, "birefringence_at_589_nm": 0.155, "abbe_number": 13, "onset_of_direct_absorption_at_1_per_μm_eV": 2.96, "onset_above_band_gap_eV": 0.13, "onset_of_direct_absorption_at_10_per_μm_eV": 4.21, "direct_absorption_at_589_nm_per_μm": 0, "efficiency_of_an_ideal_solar_cell_0.5_μm_thick_by_direct_absorption_percent": 5.1}, "structure": {"cell": {"a": 6.894, "b": 4.644, "c": 7.221, "beta": 98.78}, "sites": [["Cd", "1a", 0, 0, 0], ["H", "1b", 0.4089, 0.5, 0.4607], ["H", "2c", 0.6018, 0.2883, 0.6526], ["S", "1b", 0.6079, 0.5, 0.5144], ["I", "1a", 0.1552, 0, 0.3692], ["I", "1a", 0.5859, 0, 0.9247], ["I", "1b", 0.0906, 0.5, 0.8022]], "relaxed_in": "r²SCAN+rVV10", "starting_structure": "a calculated one from the Alexandria database"}, "ground_state": {"method": "r²SCAN+rVV10", "program": "dft", "energy_above_hull_meV_per_atom": 40, "magnetic_order": "none"}, "notes_on_the_results": {"notes": ["Every transition is moved up by 0.52 eV, which without the coupling would make the least direct gap 3.14 eV, as in HSE06. The coupling narrows r²SCAN's least direct gap by 0.29 eV, to 2.33 eV, which the shift makes 2.85 eV. It narrows r²SCAN's band gap by 0.30 eV, and the same change turns the 3.13 eV in HSE06 into 2.84 eV.", "Some polarisation reaches 1 per μm at 2.93 eV, and at 3.13 eV all of them do, a spread of 0.20 eV. The first polarisation lies at 11° from c and the last at 21° from a, 89° apart.", "Up to 10 eV, the mean ε₂, smoothed by 0.1 eV, has peaks of 5.4 at 5.5 eV and 5.1 at 7.0 eV.", "Sunlight (AM1.5G) offers 2.8 mA/cm² above the band gap of 2.84 eV, of which a film 500 nm thick on a mirror, with no reflection at its front, absorbs 2.2. With only the radiative loss of a perfect absorber with that gap, a film's efficiency would be 5.1%.", "Without the coupling, by the same functional and shift, absorption would reach 1 per μm at 3.21 eV, which is 0.08 eV above its band gap of 3.13 eV; the spread between polarisations would be 0.25 eV; the index at 589 nm would be 2.08; the Abbe number would be 15.0; a film's efficiency would be 2.7%.", "The remaining notes are on the crystal's structure and ground state.", "The crystal's relaxation began in space group P1 with 8 atoms in the primitive cell, and ended within 0.03 Å of the higher symmetry of space group Pm."]}, "run_times": {"this_property": ["r²SCAN single point, 2 runs (8 atoms): 7 s (48 k-points) and 51 s (160 k-points) on 4 vCPUs (Intel Xeon).", "r²SCAN single point with band energies (8 atoms, 48 k-points, bands at 152 k-points): 14 s on 16 vCPUs (Intel Xeon).", "r²SCAN single point with band energies (8 atoms, 48 k-points, bands at 29 k-points): 19 s on 4 vCPUs (Intel Xeon).", "HSE06 single point with band energies (8 atoms, 48 k-points, bands at 4 k-points): 25 s on 16 vCPUs (Intel Xeon).", "r²SCAN+SOC single point with band energies (8 atoms, 48 k-points, with a search for the band edges over many further k-points): 15 s on 16 vCPUs (Intel Xeon).", "r²SCAN+SOC single point with independent-particle optics (8 atoms, 128 k-points, 1,024-point k-mesh for the optics, 162 bands): 9.1 min on 16 vCPUs (Intel Xeon).", "r²SCAN single point with independent-particle optics (8 atoms, 128 k-points, 1,024-point k-mesh for the optics, 81 bands): 2.2 min on 16 vCPUs (Intel Xeon).", "r²SCAN single point with independent-particle optics (8 atoms, 72 k-points, 36-point k-mesh for the optics, 81 bands, k·p interpolation between the k-points): 57 s on 4 vCPUs (Intel Xeon).", "Together these used 3.4 vCPU-hours."]}}